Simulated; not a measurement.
{"formula": "Rb2Ce2PaSe6", "space_group": "C2/m", "property": "band gap", "method": {"name": "HSE06, without phonons or spin–orbit coupling", "program": "dft", "known_error": "We have no test on such magnets, and in our tests on four magnetic dioxides of actinides HSE06 missed the measured gap by 0.3 eV on average."}, "notes": ["The least direct gap is taken within one spin.", "Spin–orbit coupling, which is left out, splits a partly filled f shell, and may change this gap markedly.", "Coordinates of k are in the reciprocal axes of the conventional cell.", "The remaining notes are on the crystal's structure and ground state.", "Few compounds of Pa have been made, so a missing competing phase is likelier than usual.", "r²SCAN leaves the 4f electron of trivalent Ce at the Fermi level, which can make an insulator a metal. A partly filled 4f shell has several states in r²SCAN, and a calculation can end in one that is up to 0.1 eV per atom above the lowest.", "A partly filled 5f shell has several states in r²SCAN, and a calculation can end in one that is up to 0.1 eV per atom above the lowest, with another gap and another ranking of the magnetic orders.", "r²SCAN puts the filled 5f levels of protactinium too high and the empty ones too low, so the real gap may be much wider than r²SCAN's.", "r²SCAN+rVV10 can choose the wrong magnetic order, or give one to a crystal that really has none."], "caution": "The crystal's structure or ground state is in some doubt; see the notes after the results.", "structure": {"cell": {"a": 7.499, "b": 12.91, "c": 8.375, "beta": 107.6}, "sites": [["Rb", "4g", 0, 0.1699, 0], ["Ce", "4h", 0, 0.334, 0.5], ["Pa", "2c", 0, 0, 0.5], ["Se", "4i", 0.2535, 0, 0.3025], ["Se", "8j", 0.2276, 0.1617, 0.6972]], "relaxed_in": "r²SCAN+rVV10", "starting_structure": "a calculated one from the Alexandria database"}, "values": {"band_gap_eV": 2.25, "gap_type": "between opposite spins", "valence_top_at": "zone-boundary point k = (0, 1, 0)", "conduction_bottom_at": "zone-boundary point k = (0, 1, 0)", "least_direct_gap_eV": 2.28, "least_direct_gap_at": "zone-boundary point k = (0, 1, 0)", "band_gap_with_spin_orbit_eV": null}, "ground_state": {"method": "r²SCAN+rVV10", "program": "dft", "energy_above_hull_meV_per_atom": 24, "band_gap_eV": 0.76, "band_gap_with_spin_orbit_eV": 0.5, "magnetic_order": "ferrimagnetic", "kind_of_order_is_decided_in_this_method": false}, "notes_on_the_results": {"notes": ["The valence top is in the minority spin, and the conduction bottom in the other.", "HSE06 with spin–orbit coupling isn't set up here for magnets. The change that the coupling makes in r²SCAN+rVV10 would leave a gap of 1.99 eV, but what it does to this partly filled shell there needn't hold in HSE06.", "The remaining notes are on the crystal's structure and ground state.", "The ground state's moments on protactinium are the spins alone, without the orbital moments that spin–orbit coupling brings. The real moments on protactinium, and their order, may be quite different, or they may vanish.", "The magnetic order is undecided, since the lowest states are too close to rank with confidence."]}, "run_times": {"this_property": ["HSE06 single point with band energies, 2 runs (11 atoms, 3×3×3 k-mesh, bands at 6 k-points, spin-polarised): 4.7 to 8.1 min each on 16 vCPUs.", "PBEsol+U single point, 2 runs (11 atoms, 8 k-points, spin-polarised): 29 s to 5.1 min each on 4 vCPUs (Intel Xeon).", "PBEsol+U search for the lowest filling of the orbitals (11 atoms, 8 k-points, spin-polarised, light settings): 69 s on 4 vCPUs (Intel Xeon).", "Together these used 3.9 vCPU-hours."]}}